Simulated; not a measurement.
{"formula": "C15H12FN3O2", "space_group": "P-1", "property": "Bader charges", "method": {"name": "r²SCAN+rVV10, with Bader's analysis of the density", "program": "our DFT code", "known_error": "In our tests on over 100 crystals, our DFT code's and VASP's mean charges of an element differed by 0.01 e in the median, and by about 0.3 e at most, in perchlorates, where our DFT code's match a calculation with all the electrons."}, "notes": ["Sites are numbered by element in the order of the structure's list, and are given only where an element's atoms differ by 0.05 e or more.", "A Bader charge is not an oxidation state: in a salt it's usually smaller, and in an alloy it also counts how the atoms share the space.", "Our own script averages the atoms' charges, and gives any maximum of the density on a bond between two like atoms of a non-metal or metalloid to those atoms.", "The remaining notes are on the crystal's structure and ground state.", "In a crystal of molecules, the gap in r²SCAN+rVV10 was typically 35 to 45% narrower than by G₀W₀ in our tests."], "structure": {"cell": {"a": 6.167, "b": 7.413, "c": 14.251, "alpha": 79.94, "beta": 84.9, "gamma": 86.43}, "sites": [["C", "2i", 0.0161, 0.3028, 0.1059], ["C", "2i", 0.0376, 0.6991, 0.7977], ["C", "2i", 0.1174, 0.2331, 0.2661], ["C", "2i", 0.1211, 0.332, 0.6442], ["C", "2i", 0.2199, 0.2456, 0.0699], ["C", "2i", 0.2446, 0.1523, 0.6442], ["C", "2i", 0.2727, 0.7096, 0.1377], ["C", "2i", 0.2977, 0.9006, 0.5667], ["C", "2i", 0.3221, 0.1667, 0.2332], ["C", "2i", 0.3722, 0.1772, 0.1347], ["C", "2i", 0.4052, 0.0851, 0.7076], ["C", "2i", 0.4387, 0.3464, 0.3876], ["C", "2i", 0.453, 0.194, 0.7805], ["C", "2i", 0.4666, 0.8258, 0.6264], ["C", "2i", 0.4819, 0.0827, 0.301], ["H", "2i", 0.1079, 0.3996, 0.5704], ["H", "2i", -0.0444, 0.3088, 0.6766], ["H", "2i", 0.0772, 0.2277, 0.3421], ["H", "2i", 0.0936, 0.8647, 0.4682], ["H", "2i", 0.0958, 0.7097, 0.1454], ["H", "2i", 0.1978, 0.6478, 0.7745], ["H", "2i", 0.196, 0.4211, 0.6834], ["H", "2i", 0.2568, 0.2561, -0.0067], ["H", "2i", 0.3051, 0.6961, 0.484], ["H", "2i", 0.3288, 0.7923, 0.0699], ["H", "2i", 0.3448, 0.5707, 0.1418], ["H", "2i", 0.5334, 0.1317, 0.1084], ["O", "2i", 0.3148, 0.2636, 0.8312], ["O", "2i", 0.3334, 0.7918, 0.2153], ["N", "2i", 0.1933, 0.0612, 0.5772], ["N", "2i", 0.2324, 0.8145, 0.5002], ["N", "2i", 0.375, 0.4874, 0.4063], ["F", "2i", 0.1372, 0.6357, 0.9552]], "relaxed_in": "r²SCAN+rVV10", "starting_structure": "a measured one from the Crystallography Open Database"}, "values": {"mean_charges_e": {"C": 0.36, "H": 0.14, "O": -1.19, "N": -1.32, "F": -0.69}, "charges_of_unlike_sites_e": {"C1": 0.47, "C2": 0.02, "C3": -0.02, "C4": -0.02, "C5": 0.01, "C6": 0.61, "C7": 0.42, "C8": 1.17, "C9": 0.0, "C10": -0.02, "C11": 0.0, "C12": 0.91, "C13": 1.64, "C14": 0.11, "C15": 0.03, "H1": 0.05, "H2": 0.09, "H3": 0.07, "H4": 0.5, "H5": 0.09, "H6": 0.08, "H7": 0.04, "H8": 0.13, "H9": 0.49, "H10": 0.04, "H11": 0.06, "H12": 0.06, "O1": -1.23, "O2": -1.15}, "mean_basin_volumes_Å3": {"C": 9.3, "H": 5.8, "O": 15.9, "N": 17.3, "F": 15.6}}, "ground_state": {"method": "r²SCAN+rVV10", "program": "our DFT code", "energy_above_hull_meV_per_atom": 256, "magnetic_order": "none"}, "notes_on_the_results": {"notes": ["The basins leave out 4% of the cell, where the density is under 0.001 electrons per bohr³.", "The remaining notes are on the crystal's structure and ground state.", "Its volume ends 8% smaller than in the measured structure from which it began. The calculation leaves out thermal and zero-point expansion."]}, "run_times": {"this_property": ["Our DFT code, r²SCAN+rVV10 single point with Bader charges (66 atoms, 60 k-points): 38 s on 16 vCPUs (AMD EPYC)."]}}